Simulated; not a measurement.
{"material": "AlN with La on 8.33% of the cation sites, as a (0001) film at -3% biaxial strain", "wanted": "its permittivity, stiffness and piezoelectric constants", "series": ["AlN with 4 X on cation sites, in a cell of 48 formula units, as a film at -3% strain: the element X changes", "AlN with 4 La on cation sites, in a cell of 48 formula units, as a film: the strain changes", "Wurtzites with 4 La on cation sites, in a cell of 48 formula units, as a film at -3% strain: the host changes", "AlN with n La on cation sites, in a cell of 48 formula units, as a film at -3% strain: the number n changes"], "method": "Plane-wave PAW DFT in our DFT code, at 0 K, in a neutral periodic cell of 48 formula units, Al44La4N48, with a smooth cutoff centred at 570 eV (510 in HSE06). Structures were searched with the learned potential PET-MAD, and relaxed on the forces of r²SCAN+rVV10. The cations are in one fixed quasi-random arrangement. The film is a bulk cell with no surfaces, whose plane is held at this strain from the same composition's stress-free wurtzite phase (positive is tensile). Its height is free. Values in r²SCAN, PBEsol and LDA are each relaxed again in that functional, on its own lattice. Gaps are between the last filled and the first empty level on four k-points that include Γ, after a search for lower electronic states, and HSE06's are on the r²SCAN+rVV10 structures. Optical permittivities and Born charges are by perturbation theory, on k-points that our DFT code refines. The ions' harmonic response, the stiffness and the Berry phases are by finite differences on the k-point (¼, ¼, ¼).", "definitions": "Permittivities are relative and at fixed strain, stiffnesses are at fixed field, and piezoelectric constants are the proper ones. All are those of one domain, with no part from moving walls, hopping defects or a change of phase. Axis 3 is c, from a cation to the anion that it bonds along c, and the tensors are averaged about it. d33f = e33/C33 and e31f = e31 − e33·C13/C33 are a clamped film's, kt² = e33²/(e33² + ε₀·ε33·C33), and the sound speed is the longitudinal one at open circuit. Stiffnesses are the slopes of the stress in the strained state, and C13 is that of σ3. The effective polar frequency is that at which one vibration with all the Born charges' strength would give the ions' part of the permittivity. The shifts are means along axis 3, for a field or a strain along it, and linearity is tested only there. Coordinations are Hoppe's effective ones.", "known_errors": ["Mean errors of r²SCAN+rVV10 against measurements at room temperature, with marks that were set beforehand: undoped wurtzites' stiffness, 5% on 15 values (mark 10%); undoped wurtzites' piezoelectric constants, 17% on 6 values (mark 20%); undoped wurtzites' static permittivity, 8% on 5 values (mark 15%); AlScN's stiffness, 5% on 14 values (mark 10%) and 8% on 6 changes with doping (mark 50%); AlScN's piezoelectric constants e, 10% on 11 values (mark 20%) and 22% on 2 changes with doping (mark 50%); AlScN's piezoelectric constants d, 13% on 7 values (mark 30%); d33 in wurtzite alloys other than AlScN, 57% on 4 values (mark 30%), which misses; their gain in d33, 37% on 6 changes with doping (mark 50%); AlN alloys' coupling, 36% on 7 values (mark 30%) and 65% on 2 changes with doping (mark 50%), which misses; AlN alloys' sound speed, 6% on 5 values (mark 7%) and 20% on 3 changes with doping (mark 50%); AlN alloys' static permittivity, 19% on 8 values (mark 20%); wurtzites' optical permittivity, 12% on 11 values (mark 10%) and 37% on 5 changes with doping (mark 50%), which misses.", "For AlN and its alloys alone, the sizes were off by these amounts: static permittivity −35 to +15% (9 values); constants e −13 to +24% (14 values); constants d −22 to +28% (9 values); coupling −4 to +94% (7 values); stiffness −16 to +14% (19 values); optical permittivity −6 to −3% (3 values).", "Most alloys' measured values are films' or resonators', and laboratories differ by up to about half, so that error may not all be the method's. Strained films, GaN's piezoelectric constants and hosts other than AlN, GaN and ZnO weren't checked against measurements.", "Against denser k-meshes, in three alloys, the semilocal permittivities, stiffnesses and e33 moved by 0.2% at most, and the shears' e by under 2%.", "In 8 polar cells VASP, along our DFT code's patterns of shifts, differed on average by 12.6% in the ions' part of ε33, 1.2% in e33 and 0.3% in C33.", "In 12 nitride alloys, the standard deviation between two or three quasi-random arrangements was 0 to 8% in e33, 1 to 12% in d33f and 0 to 5% in ε33."], "phases": {"wurtzite": {"static_permittivity_33": {"r²SCAN+rVV10": 10.95, "r²SCAN": 10.97, "PBEsol": 11.71, "LDA": 11.49}, "static_permittivity_11": {"r²SCAN+rVV10": 9.08, "r²SCAN": 9.08, "PBEsol": 9.74, "LDA": 9.59}, "optical_permittivity_33": {"r²SCAN+rVV10": 4.88, "r²SCAN": 4.86, "PBEsol": 5.34, "LDA": 5.25}, "optical_permittivity_11": {"r²SCAN+rVV10": 4.64, "r²SCAN": 4.62, "PBEsol": 5.08, "LDA": 5.0}, "e33_C_per_m2": {"r²SCAN+rVV10": 1.02, "r²SCAN": 0.97, "PBEsol": 1.1, "LDA": 1.17}, "e31_C_per_m2": {"r²SCAN+rVV10": -0.72, "r²SCAN": -0.71, "PBEsol": -0.74, "LDA": -0.75}, "e15_C_per_m2": {"r²SCAN+rVV10": -0.66, "r²SCAN": -0.64, "PBEsol": -0.7, "LDA": -0.73}, "d33f_pm_per_V": {"r²SCAN+rVV10": 2.55, "r²SCAN": 2.44, "PBEsol": 2.96, "LDA": 3.0}, "e31f_C_per_m2": {"r²SCAN+rVV10": -1.02, "r²SCAN": -0.99, "PBEsol": -1.08, "LDA": -1.13}, "thickness_coupling_kt2_percent": {"r²SCAN+rVV10": 2.6, "r²SCAN": 2.4, "PBEsol": 3.0, "LDA": 3.3}, "C33_GPa": {"r²SCAN+rVV10": 399, "r²SCAN": 396, "PBEsol": 371, "LDA": 389}, "C11_GPa": {"r²SCAN+rVV10": 378, "r²SCAN": 378, "PBEsol": 348, "LDA": 363}, "C12_GPa": {"r²SCAN+rVV10": 176, "r²SCAN": 174, "PBEsol": 168, "LDA": 178}, "C13_GPa": {"r²SCAN+rVV10": 118, "r²SCAN": 116, "PBEsol": 117, "LDA": 124}, "C44_GPa": {"r²SCAN+rVV10": 86, "r²SCAN": 87, "PBEsol": 76, "LDA": 79}, "sound_speed_along_c_km_per_s": {"r²SCAN+rVV10": 10.22, "r²SCAN": 10.19, "PBEsol": 9.91, "LDA": 10.05}, "gap_eV": {"r²SCAN+rVV10": 3.44, "r²SCAN": 3.47, "PBEsol": 2.8, "LDA": 2.93, "HSE06": 4.3}, "lattice_constants_A": {"r²SCAN+rVV10": [3.084, 5.171], "r²SCAN": [3.088, 5.176], "PBEsol": [3.091, 5.18], "LDA": [3.067, 5.141]}, "what_explains_them_in_r²SCAN+rVV10": {"c_over_a": 1.677, "mean_u": 0.3741, "least_and_most_buckling_of_a_column_A": [0.43, 0.76], "volume_per_cation_site_A3": 21.3, "density_g_per_cm3": 3.923, "by_element": {"Al": {"coordination": 4.0, "bond_A": 1.878, "bader_charge_e": 2.5, "born_charge_11_33_e": [2.57, 2.71], "shift_against_N_pm_per_MV_per_cm": 0.24, "shift_against_N_pm_per_percent_of_strain": 0.61}, "La": {"coordination": 4.0, "bond_A": 2.28, "bader_charge_e": 1.78, "born_charge_11_33_e": [3.84, 3.99], "shift_against_N_pm_per_MV_per_cm": 0.28, "shift_against_N_pm_per_percent_of_strain": 2.39}, "N": {"coordination": 3.7, "bond_A": 1.881, "bader_charge_e": -2.44, "born_charge_11_33_e": [-2.67, -2.81]}}, "mean_stress_in_the_plane_GPa": -13.4, "effective_polar_frequency_11_33_per_cm": [624, 563], "ions'_part_of_the_permittivity_33": {"linear": 6.07, "between fields of ±1 MV/cm": 6.07}, "with_the_ions_clamped": {"e33_C_per_m2": -0.68, "C33_GPa": 481}, "ions'_part_of_e33_C_per_m2": {"linear": 1.7, "between strains of ±0.5%": 1.69}}}}, "changes": {"from": "AlN with La on 8.33% of the cation sites, as a (0001) film at 0% biaxial strain", "the wurtzite phase's static permittivity along c": {"r²SCAN+rVV10": -0.38, "r²SCAN": -0.38, "PBEsol": -0.4, "LDA": -0.36, "methods_agree_on_the_sign": "yes"}, "the wurtzite phase's e33, in C/m²": {"r²SCAN+rVV10": -0.48, "r²SCAN": -0.48, "PBEsol": -0.51, "LDA": -0.51, "methods_agree_on_the_sign": "yes"}, "the wurtzite phase's d33 with its plane clamped, in pm/V": {"r²SCAN+rVV10": -1.91, "r²SCAN": -1.88, "PBEsol": -2.23, "LDA": -2.15, "methods_agree_on_the_sign": "yes"}, "the wurtzite phase's thickness coupling kt², in %": {"r²SCAN+rVV10": -3.7, "r²SCAN": -3.5, "PBEsol": -4.2, "LDA": -4.3, "methods_agree_on_the_sign": "yes"}, "the wurtzite phase's C33, in GPa": {"r²SCAN+rVV10": 62, "r²SCAN": 60, "PBEsol": 61, "LDA": 64, "methods_agree_on_the_sign": "yes"}}, "r²SCAN+rVV10_structure_of_the_wurtzite_phase": {"cell_A": [[9.252, 0.0, 0.0], [0.0, 10.684, 0.0], [0.0, 0.0, 10.341]], "fractional_positions": {"Al": "0.9969 0.0035 0.9995; 0.1633 0.2514 0.9990; 0.0025 0.1684 0.2481; 0.1575 0.4166 0.2445; 0.9923 0.9977 0.4965; 0.1561 0.2530 0.4953; 0.9990 0.1667 0.7468; 0.1589 0.4175 0.7601; 0.9954 0.5016 0.9996; 0.1619 0.7504 0.0029; 0.0033 0.6688 0.2465; 0.1600 0.9174 0.2415; 0.9909 0.4981 0.4993; 0.1570 0.7550 0.4953; 0.0037 0.6641 0.7493; 0.1575 0.9139 0.7609; 0.3311 0.0009 0.9970; 0.5002 0.2448 0.0132; 0.3280 0.1740 0.2436; 0.5086 0.4081 0.2370; 0.5108 0.2451 0.4838; 0.3283 0.1594 0.7563; 0.3263 0.5056 0.0147; 0.4963 0.7525 0.9933; 0.3271 0.6805 0.2467; 0.4995 0.9229 0.2372; 0.5052 0.7555 0.5124; 0.3245 0.6749 0.7596; 0.5019 0.9156 0.7622; 0.6694 0.0022 0.9973; 0.8323 0.2501 0.9967; 0.6730 0.1621 0.2478; 0.8387 0.4096 0.2504; 0.6775 0.9926 0.4938; 0.8333 0.2471 0.4965; 0.6665 0.1536 0.7404; 0.8415 0.4143 0.7496; 0.6717 0.5003 0.0068; 0.8379 0.7540 0.9908; 0.8423 0.9222 0.2448; 0.6815 0.4945 0.5073; 0.8390 0.7501 0.5133; 0.6721 0.6694 0.7444; 0.8368 0.9176 0.7494", "La": "0.3384 0.0017 0.5036; 0.5037 0.3999 0.7684; 0.3342 0.4983 0.4923; 0.6656 0.6765 0.2642", "N": "0.0013 0.0083 0.1818; 0.1633 0.2532 0.1803; 0.9974 0.1617 0.4358; 0.1307 0.4065 0.4214; 0.0009 0.0016 0.6842; 0.1679 0.2512 0.6864; 0.9990 0.1681 0.9320; 0.1630 0.4178 0.9451; 0.9957 0.5034 0.1831; 0.1627 0.7513 0.1839; 0.9954 0.6626 0.4362; 0.1374 0.9100 0.4208; 0.0017 0.4982 0.6853; 0.1628 0.7547 0.6838; 0.0014 0.6650 0.9325; 0.1603 0.9162 0.9449; 0.3283 0.0062 0.1898; 0.5037 0.2387 0.1911; 0.3290 0.2028 0.4207; 0.5394 0.4056 0.4229; 0.3277 0.9917 0.7281; 0.4935 0.2081 0.6619; 0.3336 0.1723 0.9404; 0.4947 0.4172 0.9878; 0.3317 0.5049 0.2060; 0.4734 0.7660 0.1677; 0.3357 0.7052 0.4284; 0.5343 0.9012 0.4161; 0.3114 0.5126 0.7145; 0.4952 0.7518 0.6973; 0.3281 0.6693 0.9422; 0.5034 0.9205 0.9423; 0.6724 0.9994 0.1806; 0.8368 0.2461 0.1836; 0.6747 0.1564 0.4316; 0.8354 0.4117 0.4355; 0.6678 0.9887 0.6821; 0.8298 0.2475 0.6840; 0.6629 0.1696 0.9302; 0.8321 0.4153 0.9335; 0.6778 0.4803 0.1816; 0.8614 0.7662 0.1694; 0.6689 0.6643 0.4863; 0.8363 0.9084 0.4331; 0.6913 0.5058 0.6862; 0.8422 0.7534 0.6954; 0.6665 0.6663 0.9379; 0.8335 0.9216 0.9317"}}, "run_times": ["one phase's search with PET-MAD, and its r²SCAN+rVV10 relaxations in our DFT code (96 atoms): 164 s on 4 vCPUs (AMD EPYC).", "one phase's search with PET-MAD, and its r²SCAN+rVV10 relaxations in our DFT code (96 atoms): 126 s on 8 vCPUs (AMD EPYC).", "one phase's r²SCAN+rVV10 relaxations in our DFT code as a clamped film, with starts and steps from PET-MAD (96 atoms): 287 s on 8 vCPUs (Intel Xeon).", "r²SCAN+rVV10 relaxations and responses to fields and strains, for 1 phase, in our DFT code (96 atoms): 1,479 s on 16 vCPUs (Intel Xeon).", "the phases relaxed again in r²SCAN, in our DFT code, with steps from PET-MAD (96 atoms): 91 s on 8 vCPUs (Intel Xeon).", "r²SCAN relaxations and responses to fields and strains, for 1 phase, in our DFT code (96 atoms): 896 s on 16 vCPUs (AMD EPYC).", "the phases relaxed again in PBEsol, in our DFT code, with steps from PET-MAD (96 atoms): 94 s on 8 vCPUs (Intel Xeon).", "PBEsol relaxations and responses to fields and strains, for 1 phase, in our DFT code (96 atoms): 250 s on 16 vCPUs (AMD EPYC).", "the phases relaxed again in LDA, in our DFT code, with steps from PET-MAD (96 atoms): 60 s on 8 vCPUs (Intel Xeon).", "LDA relaxations and responses to fields and strains, for 1 phase, in our DFT code (96 atoms): 355 s on 16 vCPUs (Intel Xeon 6975P-C).", "HSE06 single points in our DFT code, with a search for lower electronic states (96 atoms): 132 s on 16 vCPUs (AMD EPYC)."]}